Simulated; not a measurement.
{"material": "amorphous SiO₂/largely crystalline HfO₂ with an oxide layer of 75% Al and 25% Ga", "family": "dipole layers between amorphous silica and largely crystalline hafnia", "design": {"dopant": "Ga", "codopant": "Al", "share": 75}, "added_cations_1e14_per_cm2": {"Al": 5.44, "Ga": 1.81}, "method": "Learned potentials made this structure. NEP89 quenched the two films, and PET-MAD relaxed them, and then, with every mass set to 25 u, melted the middle of the stack at 5000 K, held it at 3200 K for 4.5 ps, cooled it to 1400 K in 9 ps and then to 100 K, and relaxed it. r²SCAN at 500 eV (PAW, Γ point, dipole correction) then relaxed it for up to 12 steps, towards 0.12 eV/Å. Atoms tagged 0 stayed where the potentials put them, and those tagged 2 moved as one body. The undoped stacks' and crystalline oxides' values were calculated beforehand in the DFT code, with the same PAW files. A threshold shift is the vacuum step of a blank, which is the same stack with a layer of HfO₂, less this stack's.", "check_against_measurements": "This method missed its check: for six elements, differences between mean shifts were 0.32 V off, where 0.25 was allowed and predicting no change gives 0.44. That supports a large change's direction, and not its size. The other quantities are unchecked. Measured with Al alone, in other stacks: +40 mV for each 10¹⁴/cm² (Suarez-Segovia et al., IEEE Electron Device Letters), and +0.12 V for 0.56 nm of its oxide (Zheng et al., IEEE Transactions on Electron Devices, 2022). No measured shift was compared for Ga.", "limits": "There is no silicon channel, gate metal or fixed charge, and the layer was put at the interface by hand. The potentials have no explicit long-range electrostatics. PET-MAD's energies favour large dipoles more than r²SCAN's do, so it probably exaggerates differences between layers. The slab's free faces can set its gap. The melt's height is fixed by an assumed volume for each oxide, which the added thickness mostly repeats.", "note": "This is one small glass. Its step scatters from glass to glass by 0.6 to 1.2 V, depending on the layer, so only the mean of many is a prediction. A state's shares are as the DFT code divides it among the atoms, and another division would give other shares.", "zero_of_the_shifts": "The blank only adds HfO₂ to HfO₂, which should shift nothing, yet its vacuum step lies 0.26 ± 0.05 V from that of the stack with no layer, for an unknown cause. So the zero of these shifts is unsure by about that much, and those from the blank were mostly more negative than the measured ones.", "threshold_shift_of_all_cells_V": {"mean": 0.193, "standard_error": 0.076, "cells": 128, "mean_from_the_stack_with_no_layer": 0.458}, "r2SCAN": {"vacuum_step_hafnia_less_silica_eV": -0.856, "slab_gap_eV": 3.726, "highest_filled_state_shares": {"O": 0.93, "Si": 0.0, "Hf": 0.05, "Al": 0.01, "Ga": 0.0}, "lowest_empty_state_shares": {"O": 0.42, "Si": 0.01, "Hf": 0.54, "Al": 0.02, "Ga": 0.01}, "threshold_shift_V": 0.082, "largest_force_left_eV_per_angstrom": 0.091, "dopants": {"Al": {"effective_coordination_number": 4.25, "oxygen_bond_angstrom": 1.791, "share_of_its_oxygens_on_Si": 0.25, "share_of_its_oxygens_on_Hf": 0.85}, "Ga": {"effective_coordination_number": 4.19, "oxygen_bond_angstrom": 1.86, "share_of_its_oxygens_on_Si": 0.43, "share_of_its_oxygens_on_Hf": 0.29}}, "Si_O_Si_bridges": 40, "oxygens_on_one_Si": 16, "O_O_bonds": 0}, "structure_from_the_learned_potentials": {"cell_angstrom": [10.5, 10.5, 29.0], "elements": "O O O O O O Si O O O O Si O Si O O O O O O Si Si O O O Si O O Si Si O O Si O O O Si Si O O O Si O Si O Si O O O O O Si Si Si O O Si Si O Si O Si O Si O O O Si O O O Si O O O Hf O O O Hf Hf Hf O O O Hf Hf O O O O O O O O O O O Hf O O Hf O Hf O Hf O O Hf Hf O O Hf O O Hf Hf Hf O O O O O Hf Hf Hf O O O O O O Hf O O O Hf Hf O O Hf Hf O O O Al Ga O O Al Al O O O O O O Al Al O Al Ga O O", "tags": "10001101011011010100010001101011110100110100101110011000110110110010001012112222121121221212222111111221211221212112211222212111121221121112221211111111111111111111", "positions_angstrom": [[6.753, 5.454, 15.594], [0.661, 9.747, 8.449], [6.392, 0.08, 6.184], [7.056, 6.276, 8.073], [8.564, 0.431, 11.859], [6.607, 4.512, 10.075], [3.548, 4.322, 8.695], [4.451, 8.895, 17.639], [1.014, 5.761, 5.826], [0.565, 6.797, 10.696], [5.916, 9.28, 13.096], [2.032, 4.522, 6.125], [2.85, 7.352, 11.65], [6.104, 9.221, 10.068], [0.21, 8.219, 6.331], [8.5, 1.84, 9.638], [8.786, 9.761, 7.173], [3.795, 5.608, 9.826], [6.623, 9.384, 8.598], [3.448, 2.837, 9.343], [7.683, 5.137, 9.004], [5.607, 0.118, 13.985], [4.848, 4.446, 7.726], [6.923, 8.059, 6.248], [3.56, 4.6, 5.473], [10.429, 5.718, 9.711], [5.328, 6.792, 12.012], [0.083, 6.417, 8.237], [1.474, 10.47, 9.699], [8.781, 2.547, 8.198], [4.723, 8.306, 10.041], [2.313, 3.139, 11.856], [4.135, 9.013, 16.053], [5.209, 10.051, 15.444], [0.452, 0.403, 6.07], [0.565, 4.205, 10.03], [10.4, 6.648, 6.627], [6.131, 1.59, 6.751], [0.55, 8.057, 12.956], [9.553, 6.504, 14.926], [1.228, 3.154, 5.676], [2.504, 3.995, 16.127], [7.602, 1.926, 7.31], [0.953, 1.858, 6.637], [1.39, 9.399, 10.889], [5.069, 4.354, 6.119], [8.841, 5.711, 9.996], [4.464, 1.086, 13.392], [7.011, 2.476, 11.663], [2.431, 1.623, 7.246], [10.278, 2.245, 7.691], [0.92, 2.92, 11.025], [7.585, 1.228, 10.853], [3.51, 1.493, 8.438], [5.62, 2.829, 5.799], [5.017, 1.381, 7.904], [6.497, 7.886, 12.414], [6.554, 4.026, 11.671], [8.871, 6.285, 6.141], [4.17, 6.933, 10.806], [0.964, 1.464, 10.225], [7.275, 6.494, 6.482], [7.54, 4.849, 12.603], [1.326, 7.916, 11.558], [2.263, 4.556, 7.737], [8.531, 4.134, 8.066], [7.13, 8.368, 11.003], [10.399, 9.663, 7.003], [6.222, 5.468, 5.727], [3.064, 0.186, 9.248], [2.686, 9.773, 15.888], [7.186, 9.444, 7.063], [10.05, 8.729, 16.497], [3.993, 10.19, 23.515], [4.03, 1.362, 19.933], [9.168, 7.736, 19.434], [9.229, 2.543, 21.513], [7.489, 7.75, 23.469], [7.495, 10.192, 23.518], [5.74, 3.791, 23.097], [5.634, 2.678, 19.292], [7.492, 1.132, 21.992], [1.894, 1.925, 14.492], [8.967, 3.349, 17.547], [3.991, 2.497, 23.465], [2.089, 5.875, 18.963], [3.995, 6.377, 21.992], [9.242, 0.013, 21.704], [2.531, 2.561, 16.955], [3.99, 4.94, 23.523], [0.43, 1.626, 19.771], [2.235, 2.537, 21.512], [0.496, 4.936, 23.527], [9.237, 7.791, 21.512], [5.744, 0.014, 21.7], [7.415, 6.531, 19.805], [8.933, 9.581, 14.37], [7.369, 8.924, 18.89], [2.329, 2.393, 19.227], [0.519, 0.497, 16.635], [1.246, 4.092, 19.026], [5.745, 9.042, 23.09], [5.738, 2.54, 21.509], [7.828, 2.533, 16.125], [7.49, 4.941, 23.527], [9.25, 2.653, 19.442], [3.041, 5.218, 17.081], [0.486, 2.494, 23.468], [9.239, 3.791, 23.102], [5.464, 7.776, 19.386], [5.744, 5.261, 21.708], [4.381, 9.232, 20.016], [7.492, 6.38, 21.997], [4.004, 3.681, 19.119], [8.199, 0.603, 16.924], [2.246, 9.039, 23.09], [0.496, 6.374, 21.995], [1.163, 9.33, 17.725], [5.682, 0.815, 18.235], [2.251, 7.786, 21.505], [7.485, 2.498, 23.47], [3.999, 7.747, 23.463], [9.244, 5.264, 21.715], [4.857, 5.763, 16.072], [3.992, 1.128, 21.99], [0.112, 3.0, 14.214], [0.378, 6.564, 19.884], [7.823, 1.253, 19.668], [7.417, 3.877, 19.603], [0.501, 7.745, 23.462], [5.045, 3.921, 12.307], [2.244, 5.259, 21.705], [9.243, 9.043, 23.095], [3.856, 6.493, 19.796], [9.051, 6.404, 17.752], [0.494, 10.186, 23.521], [7.428, 5.181, 18.082], [3.673, 2.878, 13.224], [2.521, 0.352, 18.243], [2.24, 0.011, 21.701], [0.491, 1.126, 21.995], [2.242, 3.79, 23.098], [9.46, 1.417, 14.767], [5.745, 7.789, 21.505], [1.098, 4.328, 15.414], [7.294, 0.091, 18.391], [7.997, 5.474, 14.238], [7.696, 7.313, 13.354], [10.358, 2.945, 12.277], [4.185, 10.409, 18.791], [8.445, 0.544, 13.544], [1.283, 7.2, 17.473], [3.767, 4.078, 15.011], [5.701, 6.24, 17.821], [4.275, 7.513, 15.432], [6.26, 0.286, 10.559], [10.352, 9.29, 19.128], [10.202, 6.968, 16.519], [2.099, 1.019, 16.048], [6.368, 3.376, 17.266], [9.528, 10.344, 15.912], [9.445, 7.947, 13.739], [8.764, 3.79, 14.836], [6.923, 1.069, 14.289]]}, "structure_after_r2SCAN": {"cell_angstrom": [10.5, 10.5, 29.0], "elements": "O O O O O O Si O O O O Si O Si O O O O O O Si Si O O O Si O O Si Si O O Si O O O Si Si O O O Si O Si O Si O O O O O Si Si Si O O Si Si O Si O Si O Si O O O Si O O O Si O O O Hf O O O Hf Hf Hf O O O Hf Hf O O O O O O O O O O O Hf O O Hf O Hf O Hf O O Hf Hf O O Hf O O Hf Hf Hf O O O O O Hf Hf Hf O O O O O O Hf O O O Hf Hf O O Hf Hf O O O Al Ga O O Al Al O O O O O O Al Al O Al Ga O O", "tags": "10001101011011010100010001101011110100110100101110011000110110110010001012112222121121221212222111111221211221212112211222212111121221121112221211111111111111111111", "positions_angstrom": [[6.754, 5.081, 15.443], [0.661, 9.747, 8.449], [6.392, 0.08, 6.184], [7.056, 6.276, 8.073], [8.611, 0.277, 11.728], [6.596, 4.413, 9.993], [3.548, 4.322, 8.695], [4.371, 8.469, 17.368], [1.014, 5.761, 5.826], [0.601, 6.736, 10.689], [5.927, 9.062, 12.926], [2.032, 4.522, 6.125], [2.874, 7.314, 11.66], [6.114, 9.119, 10.055], [0.21, 8.219, 6.331], [8.51, 1.786, 9.605], [8.786, 9.761, 7.173], [3.755, 5.576, 9.81], [6.623, 9.384, 8.598], [3.448, 2.837, 9.343], [7.683, 5.137, 9.004], [5.573, -0.135, 13.825], [4.848, 4.446, 7.726], [6.923, 8.059, 6.248], [3.56, 4.6, 5.473], [10.412, 5.701, 9.697], [5.343, 6.606, 11.915], [0.083, 6.417, 8.237], [1.482, 10.436, 9.691], [8.781, 2.547, 8.198], [4.72, 8.236, 10.023], [2.208, 3.08, 11.805], [4.094, 8.64, 15.781], [5.156, 9.74, 15.249], [0.452, 0.403, 6.07], [0.507, 4.167, 9.968], [10.4, 6.648, 6.627], [6.131, 1.59, 6.751], [0.564, 7.992, 12.94], [9.603, 6.117, 14.674], [1.228, 3.154, 5.676], [2.495, 3.611, 15.954], [7.602, 1.926, 7.31], [0.953, 1.858, 6.637], [1.421, 9.349, 10.871], [5.069, 4.354, 6.119], [8.825, 5.723, 10.001], [4.449, 0.835, 13.21], [7.0, 2.334, 11.605], [2.431, 1.623, 7.246], [10.278, 2.245, 7.691], [0.837, 2.869, 10.945], [7.604, 1.111, 10.79], [3.51, 1.493, 8.438], [5.62, 2.829, 5.799], [5.017, 1.381, 7.904], [6.538, 7.666, 12.297], [6.505, 3.865, 11.56], [8.871, 6.285, 6.141], [4.16, 6.869, 10.784], [0.933, 1.419, 10.163], [7.275, 6.494, 6.482], [7.49, 4.694, 12.47], [1.351, 7.868, 11.548], [2.263, 4.556, 7.737], [8.531, 4.134, 8.066], [7.157, 8.182, 10.887], [10.399, 9.663, 7.003], [6.222, 5.468, 5.727], [3.064, 0.186, 9.248], [2.642, 9.376, 15.59], [7.186, 9.444, 7.063], [10.08, 8.321, 16.182], [3.928, 9.721, 23.241], [3.971, 0.91, 19.663], [9.12, 7.293, 19.171], [9.164, 2.075, 21.24], [7.424, 7.281, 23.196], [7.43, 9.724, 23.244], [5.675, 3.322, 22.824], [5.562, 2.25, 19.032], [7.427, 0.664, 21.719], [1.85, 1.584, 14.273], [8.898, 2.98, 17.319], [3.926, 2.028, 23.191], [2.049, 5.424, 18.744], [3.93, 5.909, 21.718], [9.177, -0.455, 21.43], [2.531, 2.15, 16.718], [3.925, 4.472, 23.249], [0.36, 1.181, 19.506], [2.17, 2.068, 21.238], [0.43, 4.468, 23.254], [9.172, 7.322, 21.238], [5.679, -0.454, 21.426], [7.386, 6.075, 19.538], [8.809, 9.278, 14.217], [7.312, 8.48, 18.614], [2.258, 1.938, 18.985], [0.502, 0.103, 16.419], [1.204, 3.648, 18.726], [5.68, 8.574, 22.816], [5.673, 2.072, 21.236], [7.764, 2.15, 15.895], [7.425, 4.473, 23.253], [9.164, 2.198, 19.182], [3.057, 4.829, 16.889], [0.42, 2.026, 23.194], [9.174, 3.323, 22.828], [5.4, 7.346, 19.129], [5.679, 4.793, 21.434], [4.303, 8.79, 19.749], [7.427, 5.912, 21.724], [3.93, 3.253, 18.931], [8.18, 0.219, 16.727], [2.181, 8.57, 22.816], [0.431, 5.906, 21.721], [1.152, 8.904, 17.467], [5.63, 0.375, 17.973], [2.186, 7.318, 21.232], [7.42, 2.03, 23.196], [3.934, 7.279, 23.189], [9.179, 4.796, 21.441], [4.836, 5.406, 15.833], [3.927, 0.66, 21.716], [0.085, 2.692, 14.065], [0.311, 6.104, 19.615], [7.753, 0.793, 19.428], [7.35, 3.427, 19.347], [0.436, 7.277, 23.188], [4.988, 3.719, 12.163], [2.179, 4.79, 21.431], [9.178, 8.575, 22.821], [3.82, 6.053, 19.545], [9.007, 6.011, 17.466], [0.428, 9.717, 23.247], [7.386, 4.77, 17.835], [3.633, 2.62, 13.04], [2.483, -0.07, 17.971], [2.175, -0.458, 21.428], [0.426, 0.658, 21.721], [2.176, 3.322, 22.824], [9.46, 1.087, 14.607], [5.68, 7.321, 21.232], [1.069, 3.98, 15.299], [7.234, -0.345, 18.14], [8.026, 5.148, 14.111], [7.696, 7.074, 13.249], [10.242, 2.833, 12.15], [4.141, 9.975, 18.526], [8.417, 0.258, 13.403], [1.271, 6.772, 17.236], [3.737, 3.72, 14.812], [5.644, 5.832, 17.586], [4.294, 7.153, 15.14], [6.262, 0.166, 10.582], [10.306, 8.84, 18.835], [10.219, 6.55, 16.286], [2.068, 0.621, 15.795], [6.285, 2.957, 17.02], [9.507, 9.981, 15.723], [9.445, 7.669, 13.638], [8.719, 3.436, 14.648], [6.891, 0.812, 14.152]]}, "run_times": ["melt and quench of 2 cells with the learned potential PET-MAD, 64 runs (164 atoms): 2,020 to 6,448 s each on 4 vCPUs (AMD EPYC, Intel Xeon).", "r²SCAN relaxation, 128 runs (164 atoms): 102 to 666 s each on 16 vCPUs (AMD EPYC, Intel Xeon).", "HSE06 single point, 4 runs (164 atoms): 408 to 1,128 s each on 16 vCPUs (AMD EPYC, Intel Xeon)."]}